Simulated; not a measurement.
{"formula": "PbVO3Cl", "space_group": "Pnma", "property": "band gap", "method": {"name": "HSE06, without phonons or spin–orbit coupling, but for the values that name the coupling", "program": "dft", "known_error": "In our tests on 25 oxides of early transition metals to which it gave 2 to 4 eV, HSE06 missed the measured gap, mostly an edge of absorption, by 0.4 eV on average, and was usually too wide."}, "notes": ["The change that spin–orbit coupling makes to the gap is from HSE06 made self-consistent with it.", "In our tests on five halides of Tl or Pb, HSE06's gap with the coupling was 0.4 to 1.0 eV narrower than the measured one.", "Coordinates of k are in the reciprocal axes of the conventional cell."], "structure": {"cell": {"a": 10.026, "b": 5.247, "c": 7.093}, "sites": [["Pb", "4c", 0.1743, 0.25, 0.1051], ["V", "4c", 0.0287, 0.25, 0.5684], ["O", "4c", 0.1404, 0.25, 0.7313], ["O", "8d", 0.0894, 0.0061, 0.3875], ["Cl", "4c", 0.3951, 0.25, 0.4461]], "relaxed_in": "r²SCAN+rVV10", "starting_structure": "a measured one from the Crystallography Open Database"}, "values": {"band_gap_eV": 3.18, "gap_type": "indirect", "valence_top_at": "Γ", "conduction_bottom_at": "zone-boundary point k = (0.5, 0, 0.5)", "least_direct_gap_eV": 3.3, "least_direct_gap_at": "Γ", "band_gap_with_spin_orbit_eV": 3.14, "least_direct_gap_with_spin_orbit_eV": 3.28}, "measured": ["Measured: band gap 2.25 eV (powder, diffuse reflectance)."], "ground_state": {"method": "r²SCAN+rVV10", "program": "dft", "energy_above_hull_meV_per_atom": 0, "band_gap_eV": 2.29, "band_gap_with_spin_orbit_eV": 2.26, "magnetic_order": "none"}, "run_times": {"this_property": ["HSE06 single point with band energies, 2 runs (24 atoms): 24 s (18 k-points, bands at 3 k-points) and 42 s (32 k-points, bands at 1 k-point) on 16 vCPUs (AMD EPYC).", "HSE06+SOC single point with band energies (24 atoms, 18 k-points, bands at 3 k-points): 2.8 min on 32 vCPUs (AMD EPYC).", "Together these used 1.8 vCPU-hours."]}}